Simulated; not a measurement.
{"material": "amorphous Al₀.₉B₀.₁O₁.₅ on Si", "family": "amorphous insulators on silicon, germanium and other cubic channels", "design": {"channel": "Si", "host": "Al", "guest": "B", "share": 0.1, "nitrogen": 0}, "what": "one periodic stack of amorphous Al₀.₉B₀.₁O₁.₅ and Si(001), with two interfaces", "formula": "Al49B5O97Si88", "method": "A stack is periodic, with two abrupt interfaces on Si(001), and has no native oxide, interlayer, hydrogen or fixed charge. The insulator has just enough extra anions to take the electrons of the faces' cut bonds. The insulator was melted and quenched between the faces by the learned potential PET-MAD, with every mass set to 25 u, under restraints that keep the channel whole, its back bonds free of anions, the anions apart and the film unpolarised. Then r²SCAN relaxed it for up to about eight steps at one k-point, with the channel's inner planes held, and lined up the two sides by the potentials at their atoms. The insulator's edges are medians over 6 cells of the glass alone, which PET-MAD quenched and r²SCAN relaxed. They are from PBE0 with 1/ε∞ of exact exchange, in one snapshot of PET-MAD's zero-point and 300 K vibrations. The channel's edges are HSE06's at r²SCAN's lattice, with the valence edge raised as spin–orbit coupling raises r²SCAN's. The code is our DFT code, but for the channel's lattice and spin–orbit shift and the glass's ε∞, which are VASP's.", "check_against_measurements": {"summary": "This method failed its check, against internal photoemission from one group on 12 channels and photoemission from seven groups on silicon. Between channels, a change in the insulator's conduction edge over the channel's valence edge was 0.68 eV off (root mean square), where 0.5 was allowed and predicting no change gives 0.70. A change of insulator was 0.69 eV off for electrons, against 0.64, and 0.87 for holes, against 0.92. Without silica, both were about twice as far off as predicting no change. Against internal photoemission, the conduction edges of insulators other than silica lay 0.5 eV too low on silicon, on average, and 0.5 eV too high on germanium. Barriers for holes were 0.7 eV too high on average, and Al₂O₃'s and HfO₂'s on silicon 0.9 to 2.3 eV too high. Nine of the alloy channels weren't compared, SiGe among them. The channel's gap, which the barrier for electrons subtracts, is unchecked, as are the density, the permittivity and the bonds.", "properties": {}}, "caveats": ["The potential feels no long-range field, and it sets where the ions near the interface end up, and so the interface's dipole. Melting eight pairs again in r²SCAN moved their mean barriers by up to 0.7 eV, and the standard errors leave that out.", "A stack has a gap if r²SCAN gives it over 0.3 eV at its one k-point. The others are averaged in, and the mean is unsound if they are the majority.", "By our own rule, a cell is partly crystallised if its cations' strongest Bragg peak is over half a perfect crystal's. Glassy ones have 0.15 to 0.4 of it, and some lie between.", "The hybrid's gaps of these glasses can miss those of real films by about 2 eV either way. Silica's is 9.9 eV against a measured 8.9 (Afanas'ev and Stesmans, 2000)."], "why_null": "On silicon, melts by this potential put the conduction edges of Al₂O₃, AlN and ZrO₂ 0.9 to 1.7 eV below those from internal photoemission, so such melts' barriers are left null where the cations are mostly Al or mostly Zr.", "against_photoemission": "This very pair wasn't compared. In the check's Al₂O₃ on Si, the insulator's conduction edge over the channel's valence edge is 1.37 eV below the median of 4 series of measurements (whose values span 0.6 eV), and the barrier for holes is 1.87 eV above the median of 6 series of measurements (whose values span 1.0 eV). This design may miss by another amount.", "this_stack": {"electron_barrier_ev": null, "hole_barrier_ev": null, "r2scan_gap_at_one_k_point_ev": 1.164}, "mean_of_all_stacks": {"electron_barrier_ev": null, "hole_barrier_ev": null, "percent_with_a_gap": 100.0}, "partly_crystallised": false, "strongest_bragg_peak_of_the_cations": 0.221, "mean_atom_of_the_channel_faces": {"bonds_to_insulator_anions": 2.0, "bonds_to_insulator_cations": 0.125, "bonds_along_the_face": 0.0, "share_with_under_four_bonds": 0.062}, "largest_force_left_ev_angstrom": 0.077, "quench_ps": 13.8, "structure_from_learned_potential": {"lattice_angstrom": [[10.88, 0.0, 0.0], [0.0, 10.88, 0.0], [0.0, 0.0, 31.968]], "sites_fractional": [["Si", 0.981, 0.9878, 0.4207], ["Si", 0.2775, 0.2829, 0.4307], ["Si", 0.0276, 0.532, 0.4287], ["Si", 0.2548, 0.7219, 0.4303], ["Si", 0.5293, 0.0342, 0.4194], ["Si", 0.7368, 0.2397, 0.4199], ["Si", 0.4925, 0.4809, 0.4194], ["Si", 0.7511, 0.7757, 0.4281], ["Si", 0.1278, 0.3801, 0.3873], ["Si", 0.3714, 0.1354, 0.3847], ["Si", 0.137, 0.8716, 0.3882], ["Si", 0.3786, 0.6231, 0.3808], ["Si", 0.627, 0.3731, 0.3774], ["Si", 0.8766, 0.1277, 0.379], ["Si", 0.6269, 0.8818, 0.3798], ["Si", 0.8726, 0.6303, 0.3881], ["Si", 0.0066, 0.2562, 0.3413], ["Si", 0.2505, 0.0018, 0.3427], ["Si", 0.0019, 0.753, 0.3433], ["Si", 0.2486, 0.4997, 0.3404], ["Si", 0.4975, 0.2482, 0.3386], ["Si", 0.7532, 0.0019, 0.3377], ["Si", 0.5013, 0.7513, 0.3399], ["Si", 0.7548, 0.506, 0.341], ["Si", 0.125, 0.125, 0.2978], ["Si", 0.375, 0.375, 0.2978], ["Si", 0.125, 0.625, 0.2978], ["Si", 0.375, 0.875, 0.2978], ["Si", 0.625, 0.125, 0.2978], ["Si", 0.875, 0.375, 0.2978], ["Si", 0.625, 0.625, 0.2978], ["Si", 0.875, 0.875, 0.2978], ["Si", 0.0, 0.0, 0.2552], ["Si", 0.25, 0.25, 0.2552], ["Si", 0.0, 0.5, 0.2552], ["Si", 0.25, 0.75, 0.2552], ["Si", 0.5, 0.0, 0.2552], ["Si", 0.75, 0.25, 0.2552], ["Si", 0.5, 0.5, 0.2552], ["Si", 0.75, 0.75, 0.2552], ["Si", 0.125, 0.375, 0.2127], ["Si", 0.375, 0.125, 0.2127], ["Si", 0.125, 0.875, 0.2127], ["Si", 0.375, 0.625, 0.2127], ["Si", 0.625, 0.375, 0.2127], ["Si", 0.875, 0.125, 0.2127], ["Si", 0.625, 0.875, 0.2127], ["Si", 0.875, 0.625, 0.2127], ["Si", 0.0, 0.25, 0.1702], ["Si", 0.25, 0.0, 0.1702], ["Si", 0.0, 0.75, 0.1702], ["Si", 0.25, 0.5, 0.1702], ["Si", 0.5, 0.25, 0.1702], ["Si", 0.75, 0.0, 0.1702], ["Si", 0.5, 0.75, 0.1702], ["Si", 0.75, 0.5, 0.1702], ["Si", 0.125, 0.125, 0.1276], ["Si", 0.375, 0.375, 0.1276], ["Si", 0.125, 0.625, 0.1276], ["Si", 0.375, 0.875, 0.1276], ["Si", 0.625, 0.125, 0.1276], ["Si", 0.875, 0.375, 0.1276], ["Si", 0.625, 0.625, 0.1276], ["Si", 0.875, 0.875, 0.1276], ["Si", 0.9979, 0.005, 0.0836], ["Si", 0.2502, 0.2488, 0.0855], ["Si", 0.9953, 0.4993, 0.0849], ["Si", 0.246, 0.7566, 0.086], ["Si", 0.5022, 0.9992, 0.0815], ["Si", 0.7511, 0.2475, 0.0818], ["Si", 0.4991, 0.4986, 0.0876], ["Si", 0.7469, 0.7507, 0.0835], ["Si", 0.1055, 0.3572, 0.0442], ["Si", 0.3698, 0.1251, 0.0401], ["Si", 0.1218, 0.8755, 0.0416], ["Si", 0.3756, 0.6309, 0.0478], ["Si", 0.6122, 0.3729, 0.0431], ["Si", 0.8806, 0.1267, 0.0357], ["Si", 0.6266, 0.873, 0.0361], ["Si", 0.864, 0.6154, 0.0413], ["Si", 0.0104, 0.2427, 0.9835], ["Si", 0.2202, 0.0247, 0.9985], ["Si", 0.9945, 0.7423, 0.0027], ["Si", 0.2666, 0.4695, 0.0206], ["Si", 0.4645, 0.2783, 0.9989], ["Si", 0.795, 0.9585, 0.9943], ["Si", 0.5008, 0.7287, 0.9982], ["Si", 0.702, 0.5193, 0.0001], ["O", 0.3821, 0.2, 0.6337], ["O", 0.4065, 0.77, 0.9626], ["O", 0.4966, 0.234, 0.9527], ["O", 0.6514, 0.2657, 0.8587], ["O", 0.2163, 0.4131, 0.8264], ["Al", 0.9351, 0.6644, 0.8148], ["Al", 0.9196, 0.0779, 0.7468], ["O", 0.211, 0.5034, 0.7511], ["O", 0.3718, 0.3514, 0.5318], ["Al", 0.5221, 0.3033, 0.8204], ["O", 0.222, 0.234, 0.4745], ["O", 0.4152, 0.3163, 0.8642], ["O", 0.9351, 0.7471, 0.675], ["Al", 0.3198, 0.8405, 0.9237], ["O", 0.2486, 0.2588, 0.7277], ["O", 0.339, 0.109, 0.5488], ["Al", 0.0438, 0.5228, 0.7478], ["O", 0.3157, 0.9923, 0.6723], ["Al", 0.1641, 0.5091, 0.5893], ["O", 0.847, 0.2584, 0.5463], ["O", 0.2065, 0.1951, 0.8079], ["O", 0.3309, 0.1117, 0.8842], ["O", 0.4117, 0.882, 0.8821], ["B", 0.9247, 0.2217, 0.8174], ["O", 0.1578, 0.2481, 0.8999], ["B", 0.6795, 0.1489, 0.8712], ["O", 0.7935, 0.1029, 0.8706], ["Al", 0.5222, 0.3058, 0.5497], ["Al", 0.2219, 0.2232, 0.6188], ["Al", 0.2569, 0.2701, 0.8551], ["Al", 0.8594, 0.773, 0.7237], ["O", 0.9823, 0.6728, 0.5232], ["Al", 0.7853, 0.2825, 0.7474], ["O", 0.4882, 0.8757, 0.5372], ["O", 0.7459, 0.1261, 0.7509], ["Al", 0.6907, 0.9996, 0.7254], ["Al", 0.0771, 0.7475, 0.647], ["O", 0.9157, 0.2241, 0.716], ["O", 0.9429, 0.195, 0.9373], ["O", 0.4253, 0.805, 0.6875], ["O", 0.0809, 0.5931, 0.6277], ["O", 0.4172, 0.9246, 0.8092], ["O", 0.1711, 0.9238, 0.8238], ["O", 0.2091, 0.801, 0.6691], ["O", 0.0203, 0.826, 0.602], ["Al", 0.9521, 0.4989, 0.645], ["O", 0.2567, 0.9759, 0.9504], ["O", 0.3339, 0.7399, 0.4721], ["O", 0.7535, 0.8252, 0.6148], ["Al", 0.2567, 0.2273, 0.5274], ["O", 0.0581, 0.4764, 0.8888], ["O", 0.8439, 0.9306, 0.7327], ["O", 0.4588, 0.3652, 0.7713], ["Al", 0.7435, 0.1245, 0.5491], ["O", 0.965, 0.1156, 0.7996], ["O", 0.584, 0.5457, 0.4524], ["O", 0.1344, 0.2173, 0.5697], ["Al", 0.0732, 0.8691, 0.8648], ["O", 0.8227, 0.2862, 0.8029], ["Al", 0.4128, 0.2938, 0.7247], ["B", 0.3175, 0.8598, 0.6774], ["O", 0.2798, 0.5926, 0.5633], ["B", 0.7999, 0.4667, 0.9282], ["Al", 0.8785, 0.9573, 0.4914], ["Al", 0.4619, 0.0242, 0.5616], ["O", 0.8137, 0.5629, 0.6323], ["O", 0.7999, 0.5397, 0.5139], ["Al", 0.9924, 0.3058, 0.5747], ["O", 0.1332, 0.1821, 0.663], ["Al", 0.0317, 0.4479, 0.8326], ["Al", 0.6268, 0.5657, 0.5037], ["O", 0.007, 0.4553, 0.6958], ["O", 0.1371, 0.6303, 0.4385], ["Al", 0.017, 0.2902, 0.681], ["Al", 0.4635, 0.0728, 0.6643], ["Al", 0.4057, 0.5014, 0.5551], ["O", 0.5671, 0.9178, 0.7457], ["O", 0.072, 0.6646, 0.9677], ["O", 0.2179, 0.8195, 0.5421], ["O", 0.9736, 0.4981, 0.4755], ["O", 0.9869, 0.285, 0.8485], ["Al", 0.7616, 0.3989, 0.8416], ["Al", 0.7853, 0.3717, 0.5088], ["Al", 0.881, 0.8995, 0.589], ["Al", 0.1635, 0.0469, 0.7877], ["O", 0.8728, 0.5198, 0.8292], ["O", 0.547, 0.6301, 0.7497], ["Al", 0.5452, 0.7643, 0.7232], ["Al", 0.2146, 0.0962, 0.7086], ["O", 0.0782, 0.0464, 0.7365], ["Al", 0.3548, 0.7485, 0.5268], ["Al", 0.5978, 0.8956, 0.4962], ["O", 0.8248, 0.3872, 0.8959], ["Al", 0.4541, 0.0174, 0.8523], ["O", 0.3589, 0.3881, 0.992], ["O", 0.7784, 0.0041, 0.9473], ["O", 0.3288, 0.6809, 0.8185], ["O", 0.6276, 0.3979, 0.5215], ["O", 0.3885, 0.3851, 0.4388], ["Al", 0.1895, 0.335, 0.7738], ["B", 0.9268, 0.576, 0.5063], ["Al", 0.6676, 0.964, 0.6252], ["O", 0.964, 0.3368, 0.629], ["Al", 0.1798, 0.0925, 0.9152], ["O", 0.9921, 0.0453, 0.4677], ["Al", 0.0658, 0.7931, 0.5472], ["O", 0.8592, 0.5751, 0.9335], ["O", 0.6337, 0.1365, 0.4325], ["O", 0.9269, 0.6626, 0.7564], ["O", 0.0295, 0.3823, 0.7765], ["Al", 0.5853, 0.4824, 0.7627], ["O", 0.6426, 0.0268, 0.6734], ["O", 0.1991, 0.7948, 0.8899], ["O", 0.4915, 0.1381, 0.8084], ["O", 0.0175, 0.3845, 0.9602], ["O", 0.2515, 0.3896, 0.6168], ["O", 0.795, 0.297, 0.462], ["O", 0.9466, 0.7931, 0.845], ["O", 0.731, 0.0027, 0.5099], ["O", 0.4981, 0.968, 0.4628], ["Al", 0.0162, 0.5458, 0.9362], ["Al", 0.4643, 0.2067, 0.9017], ["Al", 0.887, 0.0599, 0.9121], ["O", 0.8978, 0.8488, 0.9871], ["O", 0.4961, 0.4129, 0.5927], ["O", 0.7883, 0.0382, 0.5935], ["O", 0.623, 0.4439, 0.8164], ["O", 0.0409, 0.0036, 0.8977], ["O", 0.7217, 0.4294, 0.9594], ["Al", 0.2417, 0.5651, 0.8022], ["O", 0.9397, 0.9034, 0.5374], ["O", 0.2914, 0.0259, 0.7524], ["Al", 0.4484, 0.0289, 0.7668], ["O", 0.6038, 0.6257, 0.9847], ["O", 0.0813, 0.5958, 0.8089], ["Al", 0.7847, 0.7047, 0.6515], ["O", 0.4718, 0.141, 0.7162], ["O", 0.5845, 0.1567, 0.5527], ["Al", 0.3138, 0.8263, 0.8374], ["O", 0.5723, 0.087, 0.8853], ["O", 0.4931, 0.6196, 0.5308], ["O", 0.5131, 0.9943, 0.6126], ["O", 0.0473, 0.4454, 0.5586], ["Al", 0.4081, 0.3662, 0.6368], ["O", 0.7076, 0.7512, 0.6979], ["O", 0.8651, 0.8802, 0.4412], ["O", 0.4489, 0.3968, 0.6858], ["O", 0.132, 0.1384, 0.9766], ["O", 0.6831, 0.7659, 0.4761], ["Al", 0.0019, 0.3213, 0.9035], ["O", 0.6993, 0.4049, 0.7342]]}, "structure_after_r2scan": {"lattice_angstrom": [[10.88, 0.0, 0.0], [0.0, 10.88, 0.0], [0.0, 0.0, 31.968]], "sites_fractional": [["Si", 0.9833, 0.9882, 0.4208], ["Si", 0.2784, 0.2827, 0.4306], ["Si", 0.0282, 0.5337, 0.4288], ["Si", 0.2544, 0.7221, 0.43], ["Si", 0.5305, 0.0342, 0.4199], ["Si", 0.7381, 0.2376, 0.4203], ["Si", 0.4928, 0.479, 0.4197], ["Si", 0.7536, 0.7772, 0.4276], ["Si", 0.1275, 0.3804, 0.3879], ["Si", 0.3722, 0.135, 0.3852], ["Si", 0.1384, 0.8721, 0.3885], ["Si", 0.3791, 0.6224, 0.3815], ["Si", 0.6282, 0.372, 0.3781], ["Si", 0.8776, 0.1269, 0.3793], ["Si", 0.6262, 0.8816, 0.38], ["Si", 0.8727, 0.6298, 0.3882], ["Si", 0.0068, 0.2562, 0.3412], ["Si", 0.2513, 0.0023, 0.3425], ["Si", 0.0023, 0.7535, 0.3433], ["Si", 0.2489, 0.4997, 0.3405], ["Si", 0.4983, 0.2481, 0.3388], ["Si", 0.7531, 0.0016, 0.3378], ["Si", 0.5008, 0.7504, 0.3399], ["Si", 0.7544, 0.5051, 0.3409], ["Si", 0.125, 0.125, 0.2978], ["Si", 0.375, 0.375, 0.2978], ["Si", 0.125, 0.625, 0.2978], ["Si", 0.375, 0.875, 0.2978], ["Si", 0.625, 0.125, 0.2978], ["Si", 0.875, 0.375, 0.2978], ["Si", 0.625, 0.625, 0.2978], ["Si", 0.875, 0.875, 0.2978], ["Si", 0.0, 0.0, 0.2552], ["Si", 0.25, 0.25, 0.2552], ["Si", 0.0, 0.5, 0.2552], ["Si", 0.25, 0.75, 0.2552], ["Si", 0.5, 0.0, 0.2552], ["Si", 0.75, 0.25, 0.2552], ["Si", 0.5, 0.5, 0.2552], ["Si", 0.75, 0.75, 0.2552], ["Si", 0.125, 0.375, 0.2127], ["Si", 0.375, 0.125, 0.2127], ["Si", 0.125, 0.875, 0.2127], ["Si", 0.375, 0.625, 0.2127], ["Si", 0.625, 0.375, 0.2127], ["Si", 0.875, 0.125, 0.2127], ["Si", 0.625, 0.875, 0.2127], ["Si", 0.875, 0.625, 0.2127], ["Si", 0.0, 0.25, 0.1702], ["Si", 0.25, 0.0, 0.1702], ["Si", 0.0, 0.75, 0.1702], ["Si", 0.25, 0.5, 0.1702], ["Si", 0.5, 0.25, 0.1702], ["Si", 0.75, 0.0, 0.1702], ["Si", 0.5, 0.75, 0.1702], ["Si", 0.75, 0.5, 0.1702], ["Si", 0.125, 0.125, 0.1276], ["Si", 0.375, 0.375, 0.1276], ["Si", 0.125, 0.625, 0.1276], ["Si", 0.375, 0.875, 0.1276], ["Si", 0.625, 0.125, 0.1276], ["Si", 0.875, 0.375, 0.1276], ["Si", 0.625, 0.625, 0.1276], ["Si", 0.875, 0.875, 0.1276], ["Si", 0.9988, 0.0045, 0.0836], ["Si", 0.2508, 0.2478, 0.0858], ["Si", 0.9963, 0.4978, 0.0852], ["Si", 0.2473, 0.7556, 0.0864], ["Si", 0.5035, 0.9976, 0.0822], ["Si", 0.7525, 0.2459, 0.0823], ["Si", 0.4998, 0.4971, 0.0877], ["Si", 0.7478, 0.7493, 0.0837], ["Si", 0.1077, 0.3579, 0.0443], ["Si", 0.3707, 0.1226, 0.0411], ["Si", 0.1223, 0.8732, 0.042], ["Si", 0.3768, 0.631, 0.048], ["Si", 0.614, 0.3699, 0.0437], ["Si", 0.8795, 0.1249, 0.0355], ["Si", 0.6274, 0.8724, 0.0366], ["Si", 0.8645, 0.6125, 0.0417], ["Si", 0.011, 0.2406, 0.9851], ["Si", 0.2207, 0.0233, 0.9997], ["Si", 0.994, 0.7404, 0.0035], ["Si", 0.2719, 0.4671, 0.0219], ["Si", 0.4658, 0.2748, 0.0002], ["Si", 0.7951, 0.9565, 0.9953], ["Si", 0.5045, 0.7268, 0.9993], ["Si", 0.7032, 0.5168, 0.0009], ["O", 0.3842, 0.1945, 0.6346], ["O", 0.4112, 0.7683, 0.9632], ["O", 0.4976, 0.229, 0.9539], ["O", 0.6546, 0.2606, 0.8584], ["O", 0.2198, 0.409, 0.8276], ["Al", 0.939, 0.6601, 0.8156], ["Al", 0.9215, 0.0729, 0.7474], ["O", 0.2147, 0.5, 0.7525], ["O", 0.3731, 0.3474, 0.5319], ["Al", 0.5246, 0.2986, 0.8211], ["O", 0.2244, 0.2311, 0.4745], ["O", 0.4182, 0.3115, 0.865], ["O", 0.9372, 0.7434, 0.6757], ["Al", 0.323, 0.8388, 0.925], ["O", 0.2509, 0.254, 0.7285], ["O", 0.3411, 0.1067, 0.5499], ["Al", 0.0478, 0.5178, 0.7483], ["O", 0.3186, 0.9861, 0.6733], ["Al", 0.165, 0.5027, 0.5905], ["O", 0.8484, 0.2548, 0.547], ["O", 0.2093, 0.1917, 0.8087], ["O", 0.3326, 0.108, 0.8849], ["O", 0.4147, 0.8794, 0.8833], ["B", 0.9284, 0.2182, 0.8178], ["O", 0.1602, 0.2447, 0.9007], ["B", 0.6821, 0.1441, 0.8714], ["O", 0.796, 0.098, 0.8713], ["Al", 0.5226, 0.3017, 0.5501], ["Al", 0.2242, 0.2164, 0.6191], ["Al", 0.2601, 0.2651, 0.856], ["Al", 0.863, 0.7679, 0.7245], ["O", 0.982, 0.6715, 0.5241], ["Al", 0.7875, 0.2774, 0.7477], ["O", 0.4914, 0.8732, 0.5373], ["O", 0.7482, 0.1209, 0.7512], ["Al", 0.6926, 0.9938, 0.7263], ["Al", 0.0789, 0.7421, 0.6474], ["O", 0.9184, 0.2193, 0.7167], ["O", 0.9448, 0.1922, 0.9383], ["O", 0.4277, 0.7983, 0.6878], ["O", 0.0823, 0.5873, 0.6288], ["O", 0.4188, 0.9195, 0.8102], ["O", 0.1724, 0.9216, 0.825], ["O", 0.2109, 0.7956, 0.6697], ["O", 0.0214, 0.8203, 0.6022], ["Al", 0.954, 0.4928, 0.646], ["O", 0.2597, 0.9743, 0.9517], ["O", 0.3348, 0.7408, 0.4717], ["O", 0.7564, 0.8209, 0.6156], ["Al", 0.2582, 0.2233, 0.5273], ["O", 0.0594, 0.4724, 0.8897], ["O", 0.8464, 0.9255, 0.7338], ["O", 0.4598, 0.3597, 0.772], ["Al", 0.7451, 0.1214, 0.5498], ["O", 0.9688, 0.1118, 0.8002], ["O", 0.5832, 0.543, 0.4534], ["O", 0.1357, 0.2125, 0.5701], ["Al", 0.0748, 0.8665, 0.866], ["O", 0.8268, 0.2824, 0.803], ["Al", 0.4148, 0.2883, 0.7251], ["B", 0.3197, 0.8537, 0.6778], ["O", 0.2797, 0.5859, 0.5651], ["B", 0.8007, 0.4635, 0.9285], ["Al", 0.8815, 0.9564, 0.4917], ["Al", 0.4636, 0.0204, 0.5623], ["O", 0.8158, 0.5574, 0.6342], ["O", 0.7999, 0.5378, 0.5148], ["Al", 0.9939, 0.3007, 0.5754], ["O", 0.1359, 0.175, 0.6637], ["Al", 0.0352, 0.4439, 0.8336], ["Al", 0.6262, 0.5605, 0.5044], ["O", 0.0111, 0.4493, 0.6966], ["O", 0.1368, 0.6318, 0.4401], ["Al", 0.0209, 0.2847, 0.6818], ["Al", 0.4655, 0.0677, 0.6649], ["Al", 0.4053, 0.4977, 0.5552], ["O", 0.5683, 0.9122, 0.7463], ["O", 0.0715, 0.6615, 0.9687], ["O", 0.2228, 0.8152, 0.5435], ["O", 0.9736, 0.4986, 0.4757], ["O", 0.9887, 0.2814, 0.8493], ["Al", 0.7643, 0.395, 0.8418], ["Al", 0.7872, 0.3693, 0.5092], ["Al", 0.8826, 0.8941, 0.5888], ["Al", 0.164, 0.0439, 0.7885], ["O", 0.8759, 0.5155, 0.8295], ["O", 0.5478, 0.6246, 0.7504], ["Al", 0.5477, 0.7587, 0.7236], ["Al", 0.217, 0.0907, 0.7095], ["O", 0.08, 0.0409, 0.7371], ["Al", 0.3597, 0.7487, 0.526], ["Al", 0.6008, 0.8945, 0.496], ["O", 0.8241, 0.3834, 0.8963], ["Al", 0.4561, 0.0133, 0.8529], ["O", 0.362, 0.3855, 0.9929], ["O", 0.7776, 0.0031, 0.9483], ["O", 0.3305, 0.6773, 0.8204], ["O", 0.6291, 0.3936, 0.5222], ["O", 0.3888, 0.3844, 0.44], ["Al", 0.1939, 0.3318, 0.7747], ["B", 0.9265, 0.5757, 0.5066], ["Al", 0.6699, 0.9595, 0.6258], ["O", 0.9667, 0.3306, 0.63], ["Al", 0.1808, 0.0894, 0.9165], ["O", 0.9936, 0.0456, 0.4679], ["Al", 0.0696, 0.7906, 0.5475], ["O", 0.8608, 0.5714, 0.9338], ["O", 0.634, 0.1365, 0.434], ["O", 0.9319, 0.6574, 0.757], ["O", 0.0339, 0.3786, 0.7775], ["Al", 0.5862, 0.4769, 0.7632], ["O", 0.6445, 0.021, 0.6742], ["O", 0.2018, 0.7939, 0.8911], ["O", 0.4935, 0.133, 0.809], ["O", 0.0199, 0.3819, 0.9607], ["O", 0.2515, 0.3826, 0.6181], ["O", 0.7968, 0.2949, 0.4624], ["O", 0.9499, 0.7892, 0.8457], ["O", 0.7338, 0.0007, 0.5106], ["O", 0.4999, 0.9679, 0.4636], ["Al", 0.0175, 0.5416, 0.9372], ["Al", 0.4662, 0.2019, 0.9028], ["Al", 0.8877, 0.0575, 0.9135], ["O", 0.8975, 0.8466, 0.9876], ["O", 0.4956, 0.4089, 0.593], ["O", 0.7907, 0.0333, 0.594], ["O", 0.625, 0.4395, 0.8167], ["O", 0.0418, 0.9999, 0.8994], ["O", 0.723, 0.427, 0.9602], ["Al", 0.2448, 0.5614, 0.8036], ["O", 0.9441, 0.9022, 0.5377], ["O", 0.2925, 0.0214, 0.7535], ["Al", 0.4494, 0.0231, 0.7677], ["O", 0.6073, 0.6244, 0.9854], ["O", 0.085, 0.592, 0.8104], ["Al", 0.7867, 0.6998, 0.6524], ["O", 0.4728, 0.1355, 0.7168], ["O", 0.5863, 0.1532, 0.5541], ["Al", 0.3156, 0.8228, 0.8393], ["O", 0.5746, 0.0831, 0.8859], ["O", 0.4928, 0.6172, 0.5313], ["O", 0.5154, 0.9894, 0.6132], ["O", 0.0466, 0.4413, 0.56], ["Al", 0.4091, 0.3612, 0.6372], ["O", 0.7103, 0.7461, 0.6991], ["O", 0.8683, 0.8797, 0.4415], ["O", 0.451, 0.3907, 0.6863], ["O", 0.1335, 0.1362, 0.9774], ["O", 0.6872, 0.7673, 0.4757], ["Al", 0.0048, 0.3174, 0.9046], ["O", 0.7, 0.399, 0.7349]]}, "definitions": "The barrier for holes is the channel's valence edge less the insulator's, and that for electrons is the insulator's conduction edge less the channel's. By our own rule, the glass's valence edge passes over one filled level for every 20 anions, which in oxides usually puts it 0.2 to 0.7 eV under the highest, and with nitrogen can put it further. Its conduction edge passes over up to as many empty levels that are spread over fewer than ten atoms.", "run_times": ["r²SCAN and HSE06 on the channel's crystal in our DFT code (8 atoms): 26 s on 16 vCPUs (Intel Xeon).", "melt, quench and vibrations of the glass with PET-MAD, 6 runs (125 atoms): 1,231 to 2,042 s each on 4 vCPUs (AMD EPYC, Intel Xeon).", "r²SCAN relaxation of the glass in our DFT code, 6 runs (125 atoms): 107 to 1,003 s each on 16 vCPUs (AMD EPYC, Intel Xeon).", "levels of the glass in our DFT code, once with HSE06 and twice with dielectric-dependent PBE0, 6 runs (125 atoms): 132 to 288 s each on 16 vCPUs (AMD EPYC, Intel Xeon).", "melt and quench of the insulator on the channel with PET-MAD, 10 runs (239 atoms): 519 to 1,408 s each on 16 vCPUs (AMD EPYC, Intel Xeon).", "r²SCAN relaxation of the stack in our DFT code, 10 runs (239 atoms): 69 to 215 s each on 16 vCPUs (AMD EPYC, Intel Xeon)."]}